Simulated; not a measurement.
{"formula": "ZrV(PO4)3", "space_group": "R3c", "property": "refractive index and optical absorption", "method": {"name": "r²SCAN by independent particles, moved to HSE06's gap, without excitons, local fields, phonons or spin–orbit coupling", "program": "dft", "known_error": "In our tests on 54 crystals with direct gaps over 1.2 eV, it missed the refractive index measured below the gap by 3% on average, while Abbe numbers were about a quarter too high, and absorption near the edge was often only half the measured."}, "notes": ["The onsets share the error of HSE06's gap. In our tests on 25 oxides of early transition metals to which it gave 2 to 4 eV, HSE06 missed the measured gap, mostly an edge of absorption, by 0.4 eV on average, and was usually too wide.", "Coordinates of k are in the reciprocal axes of the conventional cell.", "The remaining notes are on the crystal's structure and ground state.", "The gap in r²SCAN is typically 20 to 30% too narrow, by our tests."], "structure": {"cell": {"a": 8.657, "c": 21.88}, "sites": [["Zr", "6a", 0, 0, -0.0036], ["V", "6a", 0, 0, 0.2205], ["P", "18b", 0.0695, 0.3764, 0.2784], ["O", "18b", 0.0079, 0.1894, 0.5547], ["O", "18b", 0.0621, 0.194, 0.2679], ["O", "18b", 0.1245, 0.4539, 0.6204], ["O", "18b", 0.1888, 0.4645, 0.3345]], "relaxed_in": "r²SCAN", "starting_structure": "a guess, made by putting other elements into a known structure and scaling its cell"}, "values": {"refractive_index_at_long_wavelengths": 1.97, "electronic_permittivity": 3.88, "refractive_index_at_589_nm": 2.17, "refractive_index_at_589_nm_by_polarisation": {"across c": 2.2, "along c": 2.1}, "birefringence_at_long_wavelengths": 0.061, "birefringence_at_589_nm": 0.098, "abbe_number": null, "onset_of_direct_absorption_at_1_per_μm_eV": 2.64, "onset_above_band_gap_eV": 0.03, "onset_of_direct_absorption_at_10_per_μm_eV": 2.88, "direct_absorption_at_589_nm_per_μm": 0, "efficiency_of_an_ideal_solar_cell_0.5_μm_thick_by_direct_absorption_percent": 9.6}, "ground_state": {"method": "r²SCAN", "program": "dft", "energy_above_hull_meV_per_atom": 52, "magnetic_order": "none"}, "notes_on_the_results": {"notes": ["Every transition is moved up by 0.97 eV, which makes the least direct gap 2.62 eV, as in HSE06. That is also its band gap, to within 0.02 eV.", "The transition across r²SCAN's least direct gap, at the zone-boundary point k = (0, 0.5, 1), is weak: its Kane energy 2|p|²/m is 0.02 eV, as a mean over polarisations (0.01 across c and 0.03 along c). No transition at that point up to 3.0 eV higher has a mean Kane energy of 1 eV.", "The polarisations' onsets lie close together: their spread, from where one reaches 1 per μm to where all do, is 0.06 eV.", "Up to 10 eV, the mean ε₂, smoothed by 0.1 eV, has peaks of 6.2 at 3.4 eV, 1.5 at 4.5 eV and 2.9 at 7.1 eV.", "The mean index rises by 0.2930 from 656 to 486 nm, for an Abbe number of 4.0, which doesn't count, since the crystal absorbs at or near those wavelengths.", "Sunlight (AM1.5G) offers 4.9 mA/cm² above the band gap of 2.61 eV, of which a film 500 nm thick on a mirror, with no reflection at its front, absorbs 4.5. With only the radiative loss of a perfect absorber with that gap, a film's efficiency would be 9.6%."]}, "run_times": {"this_property": ["HSE06 single point with band energies (34 atoms, 3×3×3 k-mesh, bands at 3 k-points): 72 s on 16 vCPUs (AMD EPYC).", "r²SCAN single point with independent-particle optics (34 atoms, 50 k-points, 234 bands, k·p interpolation between the k-points): 2.2 min on 4 vCPUs (AMD EPYC).", "r²SCAN single point with independent-particle optics (34 atoms, 50 k-points, 1 k-point for the optics, 69 empty bands): 61 s on 4 vCPUs (AMD EPYC).", "Together these used 32 vCPU-minutes."]}}